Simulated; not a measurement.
{"formula": "Ti2InAl", "space_group": "P4/mmm", "property": "relaxed structure and formation energy", "method": {"name": "r²SCAN", "program": "dft", "known_error": "On alloys and other crystals with few anions or none in our tests, it missed measured formation enthalpies by 0.05 eV per atom and volumes by 1.5% on average. Its competing phases and elements may have used any of our builds. Put on one zero, their energies agreed within 0.13 meV per atom in nine of ten, but about one magnetic run in fifty ended in another state."}, "notes": ["A learned potential took the relaxation's first steps, and DFT finished it. No distortion of lower symmetry was looked for, except any that an order of spins or orbitals brings, so the crystal may be unstable against one.", "The hull is built from a list of measured and predicted phases of these elements, in the same method. Most of those were relaxed by a learned potential and then loosely by DFT, which in a few left the potential's cell as it was.", "In our tests the cohesive energies of 22 transition metals missed by 0.4 eV per atom on average, and a compound carries its elements' errors in proportion.", "The states at the Fermi level are averaged over about 0.1 eV.", "The formation energy is relative to ω-Ti (lower in r²SCAN than its usual form), tetragonal In and fcc Al.", "Our list of phases has no other structure of this formula, so none was compared."], "caution": "Some of these results are doubtful; see the notes after them.", "structure": {"cell": {"a": 2.895, "c": 8.34}, "sites": [["Ti", "2g", 0, 0, 0.2694], ["In", "1c", 0.5, 0.5, 0], ["Al", "1d", 0.5, 0.5, 0.5]], "relaxed_in": "r²SCAN", "before_relaxation": {"source": "a calculated one from the Open Quantum Materials Database", "space_group": "P4/mmm", "cell": {"a": 2.902, "c": 8.348}, "sites": [["Ti", "2g", 0, 0, 0.2712], ["In", "1c", 0.5, 0.5, 0], ["Al", "1d", 0.5, 0.5, 0.5]]}}, "values": {"formation_energy_eV_per_atom": -0.354, "energy_above_hull_meV_per_atom": 0, "cohesive_energy_eV_per_atom": 4.19, "band_gap_eV": 0.0, "states_at_fermi_level_per_eV_per_atom": 0.72, "unenhanced_sommerfeld_coefficient_mJ_per_K2_per_mol_of_atoms": 1.69, "density_g_per_cm3": 5.64, "volume_Å3_per_atom": 17.48, "magnetic_order": "antiferromagnetic", "kind_of_order_is_decided_in_this_method": false, "net_moment_μB_per_formula_unit": 0.0, "dimensions_of_bonding": 3, "is_polar": false, "nearest_neighbours_Å": {"Ti–Al": 2.81, "In–In": 2.9}, "neighbours": {"Ti": "4 Al at 2.81 Å, 4 Ti at 2.90 Å and 4 In at 3.04 Å [cuboctahedron]", "In": "4 In at 2.90 Å and 8 Ti at 3.04 Å [cuboctahedron]", "Al": "8 Ti at 2.81 Å and 4 Al at 2.90 Å [cuboctahedron]"}, "lowest_mixture_of_other_formulas": [{"formula": "TiAl", "space_group": "P4/mmm", "share_of_atoms": 0.5, "formation_energy_eV_per_atom": -0.444, "structure_is_from": "the Materials Project"}, {"formula": "TiIn", "space_group": "P4/mmm", "share_of_atoms": 0.5, "formation_energy_eV_per_atom": -0.263, "structure_is_from": "the Materials Project"}], "energy_above_that_mixture_meV_per_atom": 0}, "notes_on_the_results": {"notes": ["The relaxed crystal is itself among the listed phases, one from OQMD.", "The magnetic order is undecided, since the lowest states are too close to rank with confidence. Only some starts reach its moments, and DFT often gives such a metal moments that the real one lacks, so this one's may not be real."]}, "run_times": {"relaxation_and_ground_state": ["The learned potential PET-MAD, first guess at the structure, which DFT may not use (4 atoms): 10 s on 4 vCPUs (Intel Xeon).", "r²SCAN single point, 19 runs: from 5 s (4 atoms, 432 k-points, light settings) to 16 s (8 atoms, 288 k-points, spin-polarised, light settings) on 4 vCPUs (AMD EPYC), summing to 2.9 min.", "r²SCAN single point (8 atoms, 1,536 k-points, spin-polarised): 15 s on 16 vCPUs (AMD EPYC).", "r²SCAN relaxation, 3 runs (4 atoms, 486 k-points): from 8 s (2 steps) to 15 s (spin-polarised, 5 steps) on 4 vCPUs (AMD EPYC), summing to 37 s.", "r²SCAN relaxation, 3 runs (4 atoms, 3,072 k-points, 5 steps): from 12 s to 22 s (spin-polarised) on 16 vCPUs (AMD EPYC), summing to 52 s.", "r²SCAN single point with band energies (8 atoms, 1,536 k-points, bands at 160 k-points, spin-polarised): 19 s on 16 vCPUs (AMD EPYC).", "Together these used 38 vCPU-minutes."]}}